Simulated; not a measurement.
{"fragment": "RuF5", "formula": "RuF5", "covered_by": "F*, 12 in the cell, or 11.8 a nm²", "face": "Ru(0001)", "about": "Part of a network of reactions for the thermal atomic layer deposition of Ru on itself. The slab was cut from the crystal at rev-vdW-DF2's lattice (a = 2.711, c = 4.276 Å), and is 6.4 Å thick, with its lowest 50% of atoms held. In rev-vdW-DF2's tests of this slab with Cl, CO and an adatom, a finer k-mesh than the energies' moved an energy of adsorption by up to 0.01 eV (0.5%), a wider cell (where the site was the same) by 0.01 eV (0.6%), and more held layers by 0.07 eV (3.3%), where the percentages are of those energies' mean size.", "method": "Plane-wave PAW DFT in our DFT code. rev-vdW-DF2 made the structures and vibrations, from starts that learned potentials proposed, and r²SCAN+rVV10, optB88-vdW and RPBE are single points on those structures. optB88-vdW is close kin to rev-vdW-DF2, so their agreement shows little. RPBE has no dispersion, so it binds large fragments too weakly, to the slab and to each other. A star marks what is adsorbed. Energies are electronic, with no zero-point energy unless they say so. PET-MAD ran with D3 dispersion. The slab is Ru64, with its lowest 32 atoms held, in a cell of 1.02 nm² by 25 Å, with a dipole correction. Its k-mesh is 2×2 shifted for structures and 3×3 shifted for energies, which are extrapolated from a Gaussian smearing of 0.2 eV. Each energy had a search for lower electronic states. rev-vdW-DF2's also tested for a magnet, and the other methods have spin only where it found one. In a bond or a structure the slab's atoms are marked (s) and the layer's (l), and z is from the slab's highest atom under the layer alone. Atoms count as bonded within 1.22 times the sum of their covalent radii plus 0.1 Å, and hollows of different stacking aren't told apart. Wavenumbers are with the slab held still, so by the reduced mass the stretch of a bond to one of its atoms is too low, by up to about half where that atom is much the lighter. The layer is held still too, so the stretch of a heavy atom's bond to one of its light atoms can be several times too low. The layer's copies are spectators, and whatever the equation names is added to them. Every structure has that same count, which stay whole on the slab but are arranged anew, and its energy is taken against the layer alone, as its own search arranged it, which needn't be the lowest way. What is added can squeeze the spectators into the rest of a small cell, which can cost more than on a wide face at this coverage. Only a metal atom that is added, bare or in a complex, may bond to spectators, and not if one of its ligands is their like. Any other bond to one counts as another species, and so as another step. Whether such a layer would form, or last at a process's temperature, isn't tested here.", "the_layer_alone_in_rev-vdW-DF2": {"copies_by_their_bonds": {"F to 3 Ru": 8, "F to 1 Ru": 4}}, "known_errors": ["Against 9 binding energies of H, O and small molecules on Ru, Rh and Ir, derived from measurements, the mean absolute error was 0.33 eV (29% of the mean size) in rev-vdW-DF2, 0.49 (43%) in r²SCAN+rVV10, 0.33 (29%) in optB88-vdW and 0.29 (25%) in RPBE. In rev-vdW-DF2, all of them were too strong. RPBE's error is mostly that of NH₃ and two alkanes, which it binds too weakly or not at all. In rev-vdW-DF2, 7 differences between them of over 0.2 eV (0.61 on average) were 25% off, and 100% had the right sign. So rev-vdW-DF2 missed our pass mark (0.2 eV and 25%, with differences under 50% off and 85% right in sign). Trends between faces are barely tested. No measured case had a halogen, a precursor or a large ligand, or was on Mo or a compound.", "In all 26 whole reactions that were checked against tabulated enthalpies (of metal halides, carbonyls and RuO₄), all four methods put the way from the gaseous precursor to the film too far uphill, by a mean 1.6 to 1.9 eV a molecule (47% to 57% of the mean size). Their spread doesn't show this error, and how it's shared among the steps is unknown.", "That check is of clean faces. Among spectators only two values were checked, water's binding among O on Ru and CO's barrier to burning among O on Rh (with 0.44 of a layer, against the measured 0.5), and the mean absolute error was 0.18 eV (20% of the mean size) in rev-vdW-DF2, 0.33 (37%) in r²SCAN+rVV10, 0.18 (21%) in optB88-vdW and 0.27 (30%) in RPBE. These are too few for a pass.", "A lower arrangement may exist. A fragment that is no step's reactant has seldom had such a start.", "Of 161 random states and tops on covered faces, a search twice as long from another seed found one lower by over 0.1 eV for 29 (18%), by 1.12 eV at most, and only a higher one for 25. It found one for 1 of the 2 that had none.", "In 14 random cases with no spin in the narrower cells, VASP's r²SCAN+rVV10 gave the saddles' heights over their two ends within 0.008 eV of this program's on average (1.0% of their mean size), and 0.04 eV at worst."], "search": "The learned potential PET-MAD relaxed 56 starts, and then 32 changes to the lowest. The starts brought the free molecule down onto the layer or into a hole in it, or took its poses from the clean face, so a lower form may lie behind a barrier. Some were set aside, as it bonded to a spectator (15 starts). Another learned potential relaxed the lowest again. DFT relaxed 3 of the proposed structures.", "reaction": "RuF5(g) → RuF5*", "its_energy_eV": {"covered": {"rev-vdW-DF2": -0.32, "r²SCAN+rVV10": -0.86, "optB88-vdW": -0.33, "RPBE": 2.45, "range": "3.31 eV, 334% of their mean size (0.54 eV without RPBE)", "signs": "differ, but only by RPBE's"}, "clean": {"rev-vdW-DF2": -4.43, "r²SCAN+rVV10": -4.91, "optB88-vdW": -4.51, "RPBE": -2.82}}, "rise_from_the_clean_face_eV": {"rev-vdW-DF2": 4.11, "r²SCAN+rVV10": 4.06, "optB88-vdW": 4.18, "RPBE": 5.27, "range": "1.21 eV, 27% of their mean size (0.12 eV without RPBE)", "signs": "agree"}, "in_rev-vdW-DF2": {"bonded": "Ru to 3 Ru; F to 1 Ru (×4)", "bonded_on_the_clean_face": "Ru to 3 Ru; F to 1 Ru (×4)", "bonds_to_the_slab_Å": {"Ru1–Ru(s)": [2.49, 2.66, 2.66], "F3–Ru(s)": [2.07], "F4–Ru(s)": [2.07], "F5–Ru(s)": [2.22], "F6–Ru(s)": [2.23]}, "own_bonds_Å": {"Ru1–F2": 1.86, "Ru1–F3": 1.96, "Ru1–F4": 1.97, "Ru1–F5": 2.01, "Ru1–F6": 2.01}, "bader_charge_e": -1.11, "bader_charges_e": {"Ru1": 1.52, "F2": -0.46, "F3": -0.52, "F4": -0.52, "F5": -0.57, "F6": -0.57}, "work_function_eV": {"the_layer_alone": 7.5, "with_it": 7.93}, "wavenumbers_cm-1": "96 98 150 166 167 189 215 248 276 283 309 352 357 465 470 543 549 636", "to_the_nearest_spectators_Å": ["F3–F(l) 2.41", "F4–F(l) 2.42", "F5–F(l) 2.53"], "structure_Å": "Ru1 0.00 0.00 1.99; F2 0.23 -0.13 3.83; F3 -0.30 1.94 2.06; F4 -1.85 -0.66 2.07; F5 0.28 -1.99 1.94; F6 1.87 0.73 1.93; Ru(s) -1.63 -0.67 0.01; Ru(s) 1.15 -0.67 -0.11; Ru(s) -0.22 1.75 0.00; Ru(s) -0.28 -2.98 0.03; Ru(s) 2.45 1.73 0.02; F(l) -2.44 2.96 1.64; F(l) -3.81 0.64 1.51; F(l) -0.90 -4.21 1.60"}, "doubts": ["Some of these results are doubtful; see the notes after them."], "notes_on_the_results": {"doubts": ["In rev-vdW-DF2 1 of 3 starts of RuF5* didn't stay as they were. The lowest of those bonded to a spectator, or changed or pushed off one, 0.95 eV below the given state, which may be short-lived."]}, "run_times": ["a search for a fragment's layers with the learned potential PET-MAD (88 atoms): 1,569 s on 16 vCPUs (AMD EPYC).", "anneals by molecular dynamics, and relaxations with a learned potential, and not DFT (76 atoms): 120 s on one shared H100.", "relaxations with a learned potential, and not DFT, 2 runs (76 to 82 atoms): 2 s each on one shared H100.", "rev-vdW-DF2 relaxation of a slab in our DFT code, 7 runs (76 to 82 atoms): 44 to 462 s each on 16 vCPUs (AMD EPYC, Intel Xeon).", "rev-vdW-DF2 single point on a slab in our DFT code, with a search for lower electronic states, 7 runs (76 to 82 atoms): 27 to 542 s each on 16 vCPUs (AMD EPYC, Intel Xeon).", "a search for a fragment's poses with the learned potential PET-MAD (70 atoms): 633 s on 16 vCPUs (AMD EPYC).", "a search for a fragment's poses among spectators with the learned potential PET-MAD (82 atoms): 458 s on 16 vCPUs (Intel Xeon).", "r²SCAN+rVV10 single point on a slab in our DFT code, with a search for lower electronic states, 4 runs (76 to 82 atoms): 130 to 4,075 s each on 16 vCPUs (AMD EPYC, Intel Xeon).", "optB88-vdW single point on a slab in our DFT code, with a search for lower electronic states, 4 runs (76 to 82 atoms): 79 to 714 s each on 16 vCPUs (Intel Xeon).", "RPBE single point on a slab in our DFT code, with a search for lower electronic states, 4 runs (76 to 82 atoms): 51 to 772 s each on 16 vCPUs (AMD EPYC, Intel Xeon).", "rev-vdW-DF2 force constants of an adsorbate by finite differences in our DFT code (82 atoms): 604 s on 16 vCPUs (Intel Xeon).", "rev-vdW-DF2 relaxation with a molecule's height held in our DFT code, with the learned potential PET-MAD choosing the steps (82 atoms): 356 s on 16 vCPUs (AMD EPYC)."]}